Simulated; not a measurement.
{"formula": "Sr2Ag3Zn4In", "space_group": "P-4m2", "property": "plasma frequency and Fermi velocity", "method": {"name": "r²SCAN", "program": "The DFT code and BoltzTraP2 26.3.1", "known_error": "In our tests on 28 metals, its plasma frequencies missed the measured ones by 13% in the median and were mostly too high, most of all in the magnets Fe and FeSn, at 1.7 and 2.6 times the measured."}, "notes": ["BoltzTraP2 interpolated the bands from 594 irreducible k-points. The sums over the Fermi surface are at 300 K, without spin–orbit coupling. The plasma frequency is Drude's, unscreened. All electrons are taken to have one mean free path λ, which isn't calculated. Correlations that make electrons heavier are left out."], "values": {"plasma_frequency_eV": 5.06, "rms_fermi_velocity_1e5_m_per_s": 6.42, "resistivity_times_mean_free_path_1e-16_ohm_m2": 13.6, "lowest_plasma_frequency_eV": 4.12, "highest_plasma_frequency_eV": 5.47, "resistivity_times_mean_free_path_along_best_axis_1e-16_ohm_m2": 11.5, "resistivity_times_mean_free_path_along_worst_axis_1e-16_ohm_m2": 21.6}, "structure": {"cell": {"a": 4.46, "c": 11.15}, "sites": [["Sr", "2g", 0, 0.5, 0.2548], ["Ag", "1a", 0, 0, 0], ["Ag", "2g", 0, 0.5, 0.6264], ["Zn", "1c", 0.5, 0.5, 0.5], ["Zn", "1d", 0, 0, 0.5], ["Zn", "2g", 0, 0.5, 0.86], ["In", "1b", 0.5, 0.5, 0]], "relaxed_in": "r²SCAN", "starting_structure": "a calculated one from the Alexandria database"}, "ground_state": {"method": "r²SCAN", "program": "dft", "energy_above_hull_meV_per_atom": 54, "magnetic_order": "none"}, "notes_on_the_results": {"notes": ["The plasma frequency is 5.47 eV in the ab plane and 4.12 along c, with a root mean square of 5.06. On their own k-mesh, these sums have 0.53 states per eV and atom at the Fermi level.", "The resistivity times λ is 11.5 × 10⁻¹⁶ Ω m² in the ab plane and 21.6 along c, with a harmonic mean of 13.6."]}, "run_times": {"this_property": ["r²SCAN single point with band energies (10 atoms, 196 k-points, bands at 50 k-points): 45 s on 4 vCPUs (Intel Xeon).", "r²SCAN single point with band energies, 6 runs (10 atoms, 196 k-points): from 9 s (bands at 105 k-points) to 56 s (bands at 320 k-points) on 16 vCPUs, summing to 2.5 min.", "BoltzTraP2, band interpolation and Boltzmann transport, 4 runs (10 atoms, 10 bands): from 8 s (50 irreducible k-points) to 14 s (594 irreducible k-points) on 4 vCPUs (AMD EPYC), summing to 42 s.", "Together these used 46 vCPU-minutes."]}}